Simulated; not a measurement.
{"formula": "Nb5SnB2", "space_group": "I4/mcm", "property": "Bader charges", "method": {"name": "r²SCAN, with Bader's analysis of the density", "program": "our DFT code", "known_error": "In our tests on over 100 crystals, our DFT code's and VASP's mean charges of an element differed by 0.01 e in the median, and by about 0.3 e at most, in perchlorates, where our DFT code's match a calculation with all the electrons."}, "notes": ["Sites are numbered by element in the order of the structure's list, and are given only where an element's atoms differ by 0.05 e or more.", "A Bader charge is not an oxidation state: in a salt it's usually smaller, and in an alloy it also counts how the atoms share the space.", "Our own script averages the atoms' charges, and gives any maximum of the density on a bond between two like atoms of a non-metal or metalloid to those atoms.", "Electrons between the atoms, as in an electride, count as an atom's unless the density has a maximum there.", "The values leave out spin–orbit coupling."], "values": {"mean_charges_e": {"Nb": 0.82, "Sn": -1.32, "B": -1.39}, "charges_of_unlike_sites_e": {"Nb1": 0.63, "Nb2": 0.87}, "mean_basin_volumes_Å3": {"Nb": 15.4, "Sn": 23.0, "B": 11.7}}, "structure": {"cell": {"a": 6.387, "c": 12.084}, "sites": [["Nb", "4c", 0, 0, 0], ["Nb", "16l", 0.1653, 0.6653, 0.129], ["Sn", "4a", 0, 0, 0.25], ["B", "8h", 0.3805, 0.8805, 0]], "relaxed_in": "r²SCAN", "starting_structure": "a calculated one from the Alexandria database"}, "ground_state": {"method": "r²SCAN", "program": "our DFT code", "energy_above_hull_meV_per_atom": 57, "magnetic_order": "none"}, "run_times": {"this_property": ["Our DFT code, r²SCAN single point with Bader charges (16 atoms, 392 k-points): 33 s on 4 vCPUs (AMD EPYC)."]}}